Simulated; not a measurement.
{"formula": "NiSi", "space_group": "Pnma", "property": "the elastic constants, and the bulk, shear and Young's moduli, in HSE06+D3", "method": {"name": "small strains in HSE06, starting from the crystal as relaxed in HSE06+D3", "program": "dft", "run_in": "HSE06+D3", "as_run": ["The DFT code strained the relaxed crystal in HSE06+D3. Its stresses are corrected for a coarse k-mesh by runs of r²SCAN+rVV10. r²SCAN has next to no gap there, so that correction is rough."], "in_general": "The crystal is relaxed in HSE06, with D3 dispersion if its ground state is in HSE06+D3 or has layers, chains or molecules, and strained slightly along each independent direction, in its magnetic order. Each cell's atoms are relaxed on a coarse k-mesh, and r²SCAN's change of stress on a fine one corrects for that, except in magnetic, correlated or nearly gapless insulators. The moduli are Hill's means at 0 K. The DFT code relaxes the crystal and each strained cell's atoms, and gives the stresses. Our own scripts combine them and fit the constants."}, "caution": "Some of these results are doubtful; see the notes after them.", "structure": {"cell": {"a": 5.015, "b": 3.344, "c": 5.388}, "sites": [["Ni", "4c", 0.0103, 0.25, 0.185], ["Si", "4c", 0.1772, 0.25, 0.5902]], "relaxed_in": "HSE06+D3", "starting_structure": "a measured one from the Crystallography Open Database"}, "values": {"bulk_modulus_in_HSE06+D3_in_GPa": 199, "shear_modulus_in_HSE06+D3_in_GPa": 99, "Young's_modulus_in_HSE06+D3_in_GPa": 256}, "notes_on_the_results": {"notes": ["The DFT code strained the relaxed crystal in HSE06+D3. Its stresses are corrected for a coarse k-mesh by runs of r²SCAN+rVV10. r²SCAN has next to no gap there, so that correction is rough.", "Elastic constants in GPa (atoms relaxed under strains of about 2%, x along a and y in the plane of a and b): C₁₁ = 325, C₁₂ = 195, C₁₃ = 95.2, C₂₂ = 281, C₂₃ = 190, C₃₃ = 270, C₄₄ = 145, C₅₅ = 162, C₆₆ = 163.", "A polycrystal, by Hill's mean: bulk modulus 199 GPa, shear modulus 99.4 GPa, Young's modulus 256 GPa, Poisson's ratio 0.29. The crystal is so anisotropic that the mean is only a rough guide, since Reuss's and Voigt's bounds put the shear modulus between 78.3 and 121 GPa.", "With 250 k-points on the coarse mesh in place of 128, the bulk and shear moduli are 201 and 107 GPa, and single strains' stiffnesses move by up to 35%.", "Held at the hybrid's lattice and not its own, and with its atoms relaxed, r²SCAN+rVV10 gives a bulk modulus of 223 GPa and a shear modulus of 102 GPa."], "on_the_method": {"caveats": ["With 250 k-points on the coarse mesh in place of 128, the bulk and shear moduli are 201 and 107 GPa, and single strains' stiffnesses move by up to 35%."]}}, "run_times": {"this_calculation": ["r²SCAN+rVV10 relaxation in a fixed cell for the elastic constants, 7 runs (8 atoms, 3,640 k-points): from 64 s to 2.7 min (both of those: 4 steps) on 16 vCPUs (AMD EPYC), summing to 12 min.", "HSE06+D3 relaxation in a fixed cell for the elastic constants, 6 runs (8 atoms, 128 k-points): from 57 s (3 steps) to 2.4 min (4 steps) on 16 vCPUs, summing to 9.4 min.", "r²SCAN+rVV10 single point for the elastic constants, 12 runs (8 atoms): from 10 s (250 k-points) to 18 s (128 k-points) on 4 vCPUs, summing to 2.8 min.", "r²SCAN+rVV10 single point for the elastic constants, 6 runs (8 atoms, 3,640 k-points): 20 to 46 s each on 16 vCPUs, summing to 3.2 min.", "HSE06+D3 single point for the elastic constants, 6 runs (8 atoms, 250 k-points): 54 s to 3.4 min each on 16 vCPUs, summing to 11 min.", "Together these used 9.5 vCPU-hours."]}}